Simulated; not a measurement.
{"material": "amorphous Nb₂O₅", "defect": "interstitial F", "method": "These results are calculated by density functional theory, in the hybrid HSE06 unless a key names another functional. The film is modelled by 6 periodic cells, with no surface, which were chosen from 8 for a low energy and a wide gap. First the learned potential PET-MAD-S 1.6 quenched them from the melt at about 60 K/ps, with springs to keep hot anions from pairing. r²SCAN then aged each by keeping whichever of over 100 local disturbances lowered it, and r²SCAN+rVV10 relaxed it to zero stress. Plain r²SCAN then relaxed its atoms once more. Each site is a random hollow of a cell. The film only relaxes about the defect, and isn't melted or annealed with it, so an impurity that was there during growth may be bonded otherwise. The search can move the defect by a bond or more, and to another place at each charge. Our plane-wave PAW DFT code relaxed each charge at fixed volume and spin, first in r²SCAN (500 eV) from distorted starts and from the neighbouring charges' structures, and then in HSE06 (450 eV) from the best of those, at Γ. Spin–orbit coupling and zero-point motion are left out. Charged cells have Kumagai and Oba's correction, and vertical levels that of Gake et al., both in our own code, with the film's dielectric constants from perturbation theory in r²SCAN, at Γ in one to three of its cells.", "known_error": "In our tests, mostly on vacancies, H and main-group guests in oxides and nitrides, a site's thermodynamic level in HSE06 moved by 0.05 eV in VASP at the same structures (root mean square), by 0.2 in a cell four times as large, and by 0.2 with 60% more starts, which moved a mean of six sites by 0.1. Most hardly moved, and a few by 1 eV or more. Those starts moved HSE06's vertical levels by 0.4 eV, and formation energies in both HSE06 and r²SCAN by 0.2, apart from two sites in Si₃N₄. Where we compared them, HSE06's gaps of such cells lay from about 1.5 eV under measured ones (SiO₂ and AlN) to about 1 over (Nb₂O₅), so whether a level near an edge is in a real film's gap isn't settled.", "check_against_measurements": "In HSE06, eleven vertical levels in amorphous oxides were 0.9 eV from measured absorption, photoemission and detrapping energies (root mean square), which misses our bar of 0.6, though an absorption also has the attraction that these leave out. The error in a change was 1.2 eV, against 2.1 for predicting none. HSE06's thermodynamic levels in two silicate glasses failed against redox potentials in melts: under 80% of pairs were in order, and changes were worse than predicting none. A melt compensates each charge and these cells don't, and the errors follow the defect's charge, by about 1 eV for each unit.", "warnings": ["Some of these results are doubtful; see the notes after them."], "definitions": "A level is the Fermi level at which two relaxed charges are equal in energy, whatever barrier lies between them. A vertical level keeps the atoms of its first charge, and has no attraction between electron and hole. Each method's edges are its own highest filled and lowest empty levels of the same cell with nothing added. They can be tail states, and they and the film's own traps can lie on the miscoordinated atoms that a fast quench leaves. U is the level at which a charge gains an electron less that at which it loses one. It is given only at sites where every carrier is on or beside the defect, so its mean needn't be the difference of the mean levels. A carrier counts as spread if under about half of it lies in a sphere of 15 atoms' volume. So small a cell can't hold a shallow, hydrogen-like state. A state with no unpaired electron is spin-restricted. Each method has its own state of each charge, which is the lowest that it found, except that one with a spread carrier has to be 0.7 eV lower to count, and one with a carrier trapped elsewhere 0.5 eV. Charges that weren't tried can be lower, as the film itself can trap further carriers. A bond is any contact within 0.45 Å of the covalent radii's sum that no third atom bridges at over 80°. Formation energies have the Fermi level at the method's own valence edge, and exchange atoms with F₂ molecules. They leave out what the glass itself gained, where undoing the defect shows a gain. An atom's spin or share is that in its Voronoi cell.", "charges_tried": ["0", "−1"], "site": "2 of 6", "place_angstrom": [5.68, 8.83, 11.1], "the_host_cells_atoms_by_number_of_bonds_in_r2scan": {"Nb": {"4": 1, "5": 5, "6": 20, "7": 4}, "O": {"2": 50, "3": 23, "4": 2}}, "structure_before_relaxing_made_from_the_r2scan_host": {"lattice_angstrom": [[11.391, -0.51, 0.042], [-0.488, 11.584, 0.526], [0.043, 0.534, 10.915]], "positions_angstrom": {"Nb1": [5.26, 10.96, 2.83], "Nb2": [8.76, 9.0, 11.28], "Nb3": [1.95, 8.01, 8.81], "Nb4": [6.69, 5.4, 1.23], "Nb5": [4.83, 7.76, 6.17], "Nb6": [0.37, 0.76, 4.22], "Nb7": [-0.12, 10.13, 8.88], "Nb8": [10.24, 8.6, 3.94], "Nb9": [6.65, 6.08, 8.39], "Nb10": [3.52, 9.68, 0.13], "Nb11": [10.43, 5.07, 1.25], "Nb12": [1.67, 3.04, 1.54], "Nb13": [6.79, 10.19, 5.58], "Nb14": [8.67, 8.37, 7.57], "Nb15": [6.38, 10.34, 8.86], "Nb16": [2.92, 10.44, 4.98], "Nb17": [6.58, 2.56, 7.84], "Nb18": [9.64, 4.57, 8.52], "Nb19": [7.45, 6.84, 4.54], "Nb20": [3.63, 2.32, 9.85], "Nb21": [2.87, 5.06, 4.37], "Nb22": [8.82, 2.01, 4.93], "Nb23": [0.56, 8.46, 0.79], "Nb24": [5.5, 2.83, 3.35], "Nb25": [8.36, 11.47, 2.32], "Nb26": [11.1, 1.34, 9.71], "Nb27": [10.67, 5.27, 5.07], "Nb28": [3.59, 5.12, 7.64], "Nb29": [3.33, 1.75, 6.16], "Nb30": [3.07, 6.44, 1.17], "O31": [2.12, 3.67, 3.23], "O32": [10.57, 5.36, 3.07], "O33": [6.5, 6.59, 6.31], "O34": [5.41, 2.52, 9.53], "O35": [3.23, 4.17, 9.18], "O36": [8.13, 2.49, 6.68], "O37": [4.93, 9.71, 1.4], "O38": [3.04, 1.72, 8.12], "O39": [1.25, 2.47, 10.36], "O40": [4.11, 1.92, 4.41], "O41": [6.8, 0.62, 8.24], "O42": [-0.38, 12.03, 8.93], "O43": [7.72, 4.2, 8.6], "O44": [3.11, 11.46, 6.59], "O45": [9.39, 8.85, 9.34], "O46": [6.4, 5.88, 10.19], "O47": [10.06, 7.05, 0.84], "O48": [3.05, 3.86, 6.32], "O49": [1.02, 10.76, 4.89], "O50": [2.6, 4.69, 0.88], "O51": [3.16, 7.76, 10.23], "O52": [10.87, 7.31, 5.12], "O53": [7.07, 10.4, 3.59], "O54": [5.46, 1.19, 2.3], "O55": [9.95, 3.49, 4.77], "O56": [3.2, 8.7, 5.53], "O57": [7.1, 2.83, 4.18], "O58": [0.13, 9.07, 2.55], "O59": [0.27, 8.11, 9.55], "O60": [9.91, 10.48, 4.14], "O61": [1.52, 9.55, 7.83], "O62": [5.31, 2.24, 6.65], "O63": [1.63, 9.46, -0.65], "O64": [8.53, 4.79, 1.21], "O65": [10.33, 0.9, 5.34], "O66": [8.23, 8.64, 5.63], "O67": [2.51, 8.48, 1.42], "O68": [8.92, 9.64, 1.8], "O69": [7.43, 10.2, 10.33], "O70": [8.78, 7.67, 3.35], "O71": [0.76, 1.55, 2.6], "O72": [7.28, 0.09, 0.97], "O73": [0.87, 6.56, 0.96], "O74": [1.09, 5.4, 5.1], "O75": [6.99, 8.11, 8.61], "O76": [4.61, 4.4, 3.96], "O77": [5.0, 10.75, 4.81], "O78": [10.25, 2.72, 8.81], "O79": [8.63, 6.44, 7.97], "O80": [8.7, 5.75, 5.27], "O81": [7.81, 10.2, 7.48], "O82": [2.1, 6.42, 7.87], "O83": [5.89, 3.76, 1.67], "O84": [7.66, 0.34, 5.22], "O85": [1.57, 1.62, 5.44], "O86": [11.38, 3.4, 1.16], "O87": [4.6, 9.93, 9.5], "O88": [5.85, 8.23, 4.63], "O89": [6.75, 5.88, 3.15], "O90": [10.29, 5.29, 10.01], "O91": [3.28, 10.69, 3.16], "O92": [3.26, 12.01, 11.03], "O93": [10.66, 4.99, 7.04], "O94": [3.22, 2.21, 0.83], "O95": [5.49, 4.56, 7.73], "O96": [4.72, 6.9, 8.0], "O97": [9.01, 1.27, 3.03], "O98": [2.77, 6.39, 3.11], "O99": [7.49, 7.8, 11.74], "O100": [4.89, 6.36, 1.27], "O101": [3.78, 6.2, 5.74], "O102": [10.0, 0.47, 0.26], "O103": [10.79, 9.83, 10.94], "O104": [10.41, 9.2, 7.25], "O105": [5.49, 9.49, 6.96], "F106": [5.68, 8.83, 11.1]}}, "gap_in_hse06_ev": 4.24, "gap_in_r2scan_ev": 3.14, "levels": [{"charges": "0/−1", "above_valence_edge_in_hse06_ev": 1.02, "below_conduction_edge_in_hse06_ev": 3.22, "above_valence_edge_in_r2scan_ev": 0.25, "notes_on_hse06": ["Here the spin changes on the atoms beside the F, and hardly on the F itself."]}], "vertical_levels": [{"from_charge": "0", "to_charge": "−1", "above_valence_edge_in_hse06_ev": 3.14, "below_conduction_edge_in_hse06_ev": 1.11}], "states_in_hse06": [{"charge": "0", "unpaired_electrons": 1, "carriers": "on or beside the defect", "lowest_of_the_charges_tried_at_fermi_levels": "below 1.02 eV", "formation_energy_in_hse06_ev": -0.09, "formation_energy_in_r2scan_ev": -0.45, "bonds_of_the_added_F": "Nb at 2.04, Nb at 2.05 Å", "atoms_with_most_spin": [{"atom": "O87", "spin": 0.84, "from_the_added_atom_angstrom": 2.2, "bonds": "Nb at 2.07, Nb at 2.18 Å"}, {"atom": "O61", "spin": 0.12, "from_the_added_atom_angstrom": 4.5, "bonds": "Nb at 1.92, Nb at 1.94 Å"}], "unpaired_electrons_tried_in_either_method": [1], "starts": {"HSE06": 2, "r²SCAN": 14}, "largest_force_ev_per_angstrom": 0.049, "relaxed_positions_of_atoms_that_moved_over_0.15_angstrom": {"Nb3": [2.09, 8.19, 8.77], "Nb10": [3.44, 9.56, 0.02], "Nb15": [6.6, 10.35, 8.79], "O37": [4.76, 9.78, 1.46], "O45": [9.42, 8.68, 9.35], "O56": [3.22, 8.72, 5.7], "O59": [0.42, 8.2, 9.61], "O61": [1.36, 9.71, 7.85], "O63": [1.54, 9.64, -0.49], "O69": [7.71, 10.32, 10.21], "O82": [2.23, 6.56, 7.9], "O87": [3.44, 9.75, 8.79], "O92": [3.39, 11.93, 10.8], "F106": [5.24, 9.5, 10.06]}}, {"charge": "−1", "unpaired_electrons": 0, "lowest_of_the_charges_tried_at_fermi_levels": "above 1.02 eV", "formation_energy_in_hse06_ev": 0.93, "formation_energy_in_r2scan_ev": -0.19, "correction_included_in_hse06_ev": -0.02, "bonds_of_the_added_F": "Nb at 2.06, Nb at 2.24 Å", "unpaired_electrons_tried_in_either_method": [0], "starts": {"HSE06": 1, "r²SCAN": 14}, "largest_force_ev_per_angstrom": 0.008, "relaxed_positions_of_atoms_that_moved_over_0.15_angstrom": {"Nb3": [1.82, 7.89, 8.71], "Nb8": [10.58, 8.65, 4.0], "Nb10": [3.54, 9.87, -0.04], "Nb15": [6.25, 10.06, 9.05], "Nb17": [6.69, 2.31, 7.97], "Nb19": [7.56, 6.96, 4.53], "O37": [4.82, 10.03, 1.35], "O40": [4.28, 2.01, 4.54], "O41": [7.11, 0.63, 8.42], "O49": [0.94, 10.6, 4.85], "O51": [2.99, 7.41, 10.07], "O52": [11.05, 7.27, 5.14], "O58": [0.31, 9.06, 2.49], "O61": [1.42, 9.46, 7.75], "O62": [5.34, 2.0, 6.85], "O63": [1.71, 9.32, -0.79], "O66": [8.12, 8.7, 5.74], "O67": [2.64, 8.42, 1.21], "O70": [9.0, 7.84, 3.53], "O81": [7.63, 10.17, 7.61], "O82": [2.04, 6.36, 7.72], "O85": [1.68, 1.51, 5.35], "O87": [4.48, 10.85, 9.27], "O89": [6.89, 6.02, 3.12], "O92": [2.92, 12.06, 11.06], "F106": [5.11, 8.87, 10.28]}}], "notes_on_the_results": {"warnings": ["A later check found that this learned potential's quench tends to leave Nb₂O₅ too open. We haven't tested how that affects the defects."]}}